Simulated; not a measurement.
{"series": "Core levels after adsorption of the methylaluminium chlorides on β-Si₃N₄(0001) with 6.0 OH and 6.0 NH per nm²", "what_changes": "the number of Cl", "about": "These values are gathered from the members' own records, and the series may have further members that aren't given here. A pair of members is compared in the methods that have both. The methods disagree on it if two put it in opposite orders, each by more than any stated margin, and it's otherwise too close to tell if one is within that margin. Signs are counted likewise. A percentage is null where the mean size is within the margin. Agreement between methods doesn't show that they're right.", "quantities": [{"quantity": "Al 2p3/2 binding energy from the clean face's vacuum level, in eV", "methods_and_checks": ["Plane-wave PAW DFT in VASP 6.6.1, as the difference of total energies with and without a core hole, corrected on a surface for the hole's periodic images. Each functional takes the same structure, which r²SCAN+rVV10 in our DFT code relaxed, mostly from a learned potential's proposal. Each element's binding energies are tied to one measured line, so the functionals' agreement on their size shows little, and it's their changes between members that test them. The runs have a frozen core, and on our test molecules r²SCAN's 2p shifts of Al, Si, P and S were on average 6 to 7% larger than all-electron PySCF's, by up to 0.6 eV, and some metals' were off by as large a share or more. A small shift whose initial- and final-state parts nearly cancel can be off by a larger one. A member with unlike atoms of an element gives the sort that its note names. Unless the quantity names an element, that atom can be of another element from one member to the next, as the one that binds comes first. Outside metals each face has its own zero, its vacuum level, so a change of binding energy between faces includes that of their potentials, and spectra wouldn't show it as it stands. Members can differ in their site and coverage, and their own records have the known errors."], "members": [{"member": "AlMe3", "note": "2p3/2 of Al in AlMe3, bonded to 3 C, and to O of the surface; its sort is unchecked against measurements", "r²SCAN": 77.89, "HSE06": 77.82, "PBEsol": 77.8}, {"member": "AlMe2Cl", "note": "2p3/2 of Al in AlMe2Cl, bonded to 2 C and Cl, and to O of the surface; its sort is unchecked against measurements", "r²SCAN": 78.04, "HSE06": 77.97, "PBEsol": 77.94}, {"member": "AlCl3", "note": "2p3/2 of Al in AlCl3, bonded to 3 Cl, and to O of the surface; its sort is unchecked against measurements", "r²SCAN": 80.36, "HSE06": 80.3, "PBEsol": 80.12}], "agreement": {"margin": 0.1, "all methods": {"on_each_member's_sign": {"agree": 3, "disagree": 0}, "on_each_pair's_order": {"agree": 3, "disagree": 0}}, "HSE06 against r²SCAN": {"on_each_member's_sign": {"agree": 3, "disagree": 0}, "on_each_pair's_order": {"agree": 3, "disagree": 0}, "mean_difference": -0.0667, "mean_absolute_difference_as_percent_of_the_mean_size": 0.1, "mean_absolute_difference_in_changes_between_members_as_percent_of_their_mean_size": 0.4}, "PBEsol against r²SCAN": {"on_each_member's_sign": {"agree": 3, "disagree": 0}, "on_each_pair's_order": {"agree": 3, "disagree": 0}, "mean_difference": -0.143, "mean_absolute_difference_as_percent_of_the_mean_size": 0.2, "mean_absolute_difference_in_changes_between_members_as_percent_of_their_mean_size": 6.1}}}, {"quantity": "shift of the named atom's line from the free molecule's, in eV", "methods_and_checks": ["Plane-wave PAW DFT in VASP 6.6.1, as the difference of total energies with and without a core hole, corrected on a surface for the hole's periodic images. Each functional takes the same structure, which r²SCAN+rVV10 in our DFT code relaxed, mostly from a learned potential's proposal. Each element's binding energies are tied to one measured line, so the functionals' agreement on their size shows little, and it's their changes between members that test them. The runs have a frozen core, and on our test molecules r²SCAN's 2p shifts of Al, Si, P and S were on average 6 to 7% larger than all-electron PySCF's, by up to 0.6 eV, and some metals' were off by as large a share or more. A small shift whose initial- and final-state parts nearly cancel can be off by a larger one. A member with unlike atoms of an element gives the sort that its note names. Unless the quantity names an element, that atom can be of another element from one member to the next, as the one that binds comes first. Outside metals each face has its own zero, its vacuum level, so a change of binding energy between faces includes that of their potentials, and spectra wouldn't show it as it stands. Members can differ in their site and coverage, and their own records have the known errors."], "members": [{"member": "AlMe3", "note": "2p3/2 of Al in AlMe3, bonded to 3 C, and to O of the surface; counted from free AlMe3's Al bonded to 3 C; its sort is unchecked against measurements", "r²SCAN": -1.45, "HSE06": -1.48, "PBEsol": -1.51}, {"member": "AlMe2Cl", "note": "2p3/2 of Al in AlMe2Cl, bonded to 2 C and Cl, and to O of the surface; counted from free AlMe2Cl's Al bonded to 2 C and Cl; its sort is unchecked against measurements", "r²SCAN": -2.42, "HSE06": -2.47, "PBEsol": -2.43}, {"member": "AlCl3", "note": "2p3/2 of Al in AlCl3, bonded to 3 Cl, and to O of the surface; counted from free AlCl3's Al bonded to 3 Cl; its sort is unchecked against measurements", "r²SCAN": -2.28, "HSE06": -2.34, "PBEsol": -2.28}], "agreement": {"margin": 0.1, "all methods": {"on_each_member's_sign": {"agree": 3, "disagree": 0}, "on_each_pair's_order": {"agree": 3, "disagree": 0}}, "HSE06 against r²SCAN": {"on_each_member's_sign": {"agree": 3, "disagree": 0}, "on_each_pair's_order": {"agree": 3, "disagree": 0}, "mean_difference": -0.0467, "mean_absolute_difference_as_percent_of_the_mean_size": 2.3, "mean_absolute_difference_in_changes_between_members_as_percent_of_their_mean_size": 3.1}, "PBEsol against r²SCAN": {"on_each_member's_sign": {"agree": 3, "disagree": 0}, "on_each_pair's_order": {"agree": 3, "disagree": 0}, "mean_difference": -0.0233, "mean_absolute_difference_as_percent_of_the_mean_size": 1.1, "mean_absolute_difference_in_changes_between_members_as_percent_of_their_mean_size": 6.2}}}, {"quantity": "C 1s binding energy from the clean face's vacuum level, in eV", "methods_and_checks": ["Plane-wave PAW DFT in VASP 6.6.1, as the difference of total energies with and without a core hole, corrected on a surface for the hole's periodic images. Each functional takes the same structure, which r²SCAN+rVV10 in our DFT code relaxed, mostly from a learned potential's proposal. Each element's binding energies are tied to one measured line, so the functionals' agreement on their size shows little, and it's their changes between members that test them. The runs have a frozen core, and on our test molecules r²SCAN's 2p shifts of Al, Si, P and S were on average 6 to 7% larger than all-electron PySCF's, by up to 0.6 eV, and some metals' were off by as large a share or more. A small shift whose initial- and final-state parts nearly cancel can be off by a larger one. A member with unlike atoms of an element gives the sort that its note names. Unless the quantity names an element, that atom can be of another element from one member to the next, as the one that binds comes first. Outside metals each face has its own zero, its vacuum level, so a change of binding energy between faces includes that of their potentials, and spectra wouldn't show it as it stands. Members can differ in their site and coverage, and their own records have the known errors."], "members": [{"member": "AlMe3", "note": "1s of C in AlMe3, bonded to 3 H and Al; its sort is unchecked against measurements", "r²SCAN": 288.48, "HSE06": 288.5, "PBEsol": 288.55}, {"member": "AlMe2Cl", "note": "1s of C in AlMe2Cl, bonded to 3 H and Al; its sort is unchecked against measurements", "r²SCAN": 287.93, "HSE06": 287.95, "PBEsol": 288.04}], "agreement": {"margin": 0.1, "all methods": {"on_each_member's_sign": {"agree": 2, "disagree": 0}, "on_each_pair's_order": {"agree": 1, "disagree": 0}}, "HSE06 against r²SCAN": {"on_each_member's_sign": {"agree": 2, "disagree": 0}, "on_each_pair's_order": {"agree": 1, "disagree": 0}, "mean_difference": 0.02, "mean_absolute_difference_as_percent_of_the_mean_size": 0.0, "mean_absolute_difference_in_changes_between_members_as_percent_of_their_mean_size": 0.0}, "PBEsol against r²SCAN": {"on_each_member's_sign": {"agree": 2, "disagree": 0}, "on_each_pair's_order": {"agree": 1, "disagree": 0}, "mean_difference": 0.09, "mean_absolute_difference_as_percent_of_the_mean_size": 0.0, "mean_absolute_difference_in_changes_between_members_as_percent_of_their_mean_size": 7.3}}}, {"quantity": "Cl 2p3/2 binding energy from the clean face's vacuum level, in eV", "methods_and_checks": ["Plane-wave PAW DFT in VASP 6.6.1, as the difference of total energies with and without a core hole, corrected on a surface for the hole's periodic images. Each functional takes the same structure, which r²SCAN+rVV10 in our DFT code relaxed, mostly from a learned potential's proposal. Each element's binding energies are tied to one measured line, so the functionals' agreement on their size shows little, and it's their changes between members that test them. The runs have a frozen core, and on our test molecules r²SCAN's 2p shifts of Al, Si, P and S were on average 6 to 7% larger than all-electron PySCF's, by up to 0.6 eV, and some metals' were off by as large a share or more. A small shift whose initial- and final-state parts nearly cancel can be off by a larger one. A member with unlike atoms of an element gives the sort that its note names. Unless the quantity names an element, that atom can be of another element from one member to the next, as the one that binds comes first. Outside metals each face has its own zero, its vacuum level, so a change of binding energy between faces includes that of their potentials, and spectra wouldn't show it as it stands. Members can differ in their site and coverage, and their own records have the known errors."], "members": [{"member": "AlMe2Cl", "note": "2p3/2 of Cl in AlMe2Cl, bonded to Al; its sort is unchecked against measurements", "r²SCAN": 203.82, "HSE06": 203.77, "PBEsol": 203.86}, {"member": "AlCl3", "note": "2p3/2 of Cl in AlCl3, bonded to Al; its sort is unchecked against measurements", "r²SCAN": 204.68, "HSE06": 204.65, "PBEsol": 204.7}], "agreement": {"margin": 0.1, "all methods": {"on_each_member's_sign": {"agree": 2, "disagree": 0}, "on_each_pair's_order": {"agree": 1, "disagree": 0}}, "HSE06 against r²SCAN": {"on_each_member's_sign": {"agree": 2, "disagree": 0}, "on_each_pair's_order": {"agree": 1, "disagree": 0}, "mean_difference": -0.04, "mean_absolute_difference_as_percent_of_the_mean_size": 0.0, "mean_absolute_difference_in_changes_between_members_as_percent_of_their_mean_size": 2.3}, "PBEsol against r²SCAN": {"on_each_member's_sign": {"agree": 2, "disagree": 0}, "on_each_pair's_order": {"agree": 1, "disagree": 0}, "mean_difference": 0.03, "mean_absolute_difference_as_percent_of_the_mean_size": 0.0, "mean_absolute_difference_in_changes_between_members_as_percent_of_their_mean_size": 2.3}}}, {"quantity": "shift from the substrate's own line, of a surface atom that the species has changed, in eV", "methods_and_checks": ["Plane-wave PAW DFT in VASP 6.6.1, as the difference of total energies with and without a core hole, corrected on a surface for the hole's periodic images. Each functional takes the same structure, which r²SCAN+rVV10 in our DFT code relaxed, mostly from a learned potential's proposal. Each element's binding energies are tied to one measured line, so the functionals' agreement on their size shows little, and it's their changes between members that test them. The runs have a frozen core, and on our test molecules r²SCAN's 2p shifts of Al, Si, P and S were on average 6 to 7% larger than all-electron PySCF's, by up to 0.6 eV, and some metals' were off by as large a share or more. A small shift whose initial- and final-state parts nearly cancel can be off by a larger one. A member with unlike atoms of an element gives the sort that its note names. Unless the quantity names an element, that atom can be of another element from one member to the next, as the one that binds comes first. Outside metals each face has its own zero, its vacuum level, so a change of binding energy between faces includes that of their potentials, and spectra wouldn't show it as it stands. Members can differ in their site and coverage, and their own records have the known errors."], "members": [{"member": "AlMe2Cl", "note": "1s of surface N bonded to 2 H and 2 Si; its sort is unchecked against measurements", "r²SCAN": 2.51, "HSE06": 2.52, "PBEsol": 2.34}, {"member": "AlCl3", "note": "1s of surface N bonded to 2 H and 2 Si; its sort is unchecked against measurements", "r²SCAN": 2.78, "HSE06": 2.8, "PBEsol": 2.59}], "agreement": {"margin": 0.1, "all methods": {"on_each_member's_sign": {"agree": 2, "disagree": 0}, "on_each_pair's_order": {"agree": 1, "disagree": 0}}, "HSE06 against r²SCAN": {"on_each_member's_sign": {"agree": 2, "disagree": 0}, "on_each_pair's_order": {"agree": 1, "disagree": 0}, "mean_difference": 0.015, "mean_absolute_difference_as_percent_of_the_mean_size": 0.6, "mean_absolute_difference_in_changes_between_members_as_percent_of_their_mean_size": 3.7}, "PBEsol against r²SCAN": {"on_each_member's_sign": {"agree": 2, "disagree": 0}, "on_each_pair's_order": {"agree": 1, "disagree": 0}, "mean_difference": -0.18, "mean_absolute_difference_as_percent_of_the_mean_size": 6.8, "mean_absolute_difference_in_changes_between_members_as_percent_of_their_mean_size": 7.4}}}]}